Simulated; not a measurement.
{"formula": "CsGaNpBr6", "space_group": "P312", "property": "relaxed structure and formation energy", "method": {"name": "r²SCAN+rVV10", "program": "dft", "known_error": "On compounds of Pa to Cm in our tests, with or without rVV10, it missed over 50 measured formation enthalpies by 0.07 to 0.08 eV per atom and 147 volumes by 2.2% on average."}, "notes": ["A learned potential took the relaxation's first steps, and DFT finished it. No distortion of lower symmetry was looked for, except any that an order of spins or orbitals brings, so the crystal may be unstable against one.", "The values with spin–orbit coupling rest on a further run, with no atom moved and the spins started along c. All the others leave it out. With Pa to Cm we haven't tested the coupling's effect on the formation energy against measurement, and it can differ much between functionals and between programs.", "The hull is built from a list of measured and predicted phases of these elements, in the same method. Most of those were relaxed by a learned potential and then loosely by DFT, which in a few left the potential's cell as it was.", "In our tests the cohesive energies of Th to Cm missed by up to 1 eV per atom.", "Our list of phases has no other structure of this formula, so none was compared.", "A partly filled 5f shell has several states in r²SCAN, and a calculation can end in one that is up to 0.1 eV per atom above the lowest, with another gap and another ranking of the magnetic orders.", "The moments on neptunium are the spins alone, without the orbital moment, which opposes the spin and is usually as large or larger. The real moments on neptunium, and their order, may be quite different, or they may vanish.", "Neptunium has no stable isotope, so this crystal is radioactive.", "r²SCAN+rVV10 can choose the wrong magnetic order, or give one to a crystal that really has none."], "caution": "Some of these results are doubtful; see the notes after them.", "structure": {"cell": {"a": 7.75, "c": 7.095}, "sites": [["Cs", "1a", 0, 0, 0], ["Ga", "1d", "1/3", "2/3", 0.5], ["Np", "1f", "2/3", "1/3", 0.5], ["Br", "6l", 0.3944, 0.0254, 0.7259]], "relaxed_in": "r²SCAN+rVV10", "before_relaxation": {"source": "a calculated one from the Alexandria database", "space_group": "P312", "cell": {"a": 7.826, "c": 7.674}, "sites": [["Cs", "1a", 0, 0, 0], ["Ga", "1d", "1/3", "2/3", 0.5], ["Np", "1f", "2/3", "1/3", 0.5], ["Br", "6l", 0.3898, 0.0288, 0.7084]]}}, "values": {"formation_energy_eV_per_atom": -1.484, "energy_above_hull_meV_per_atom": 174, "cohesive_energy_eV_per_atom": 3.44, "band_gap_eV": 1.07, "gap_is_direct": true, "least_direct_gap_eV": 1.07, "density_g_per_cm3": 4.14, "volume_Å3_per_atom": 41.01, "magnetic_order": "ferromagnetic", "kind_of_order_is_decided_in_this_method": false, "net_moment_μB_per_formula_unit": 3.0, "formation_energy_with_spin_orbit_eV_per_atom": -1.478, "band_gap_with_spin_orbit_eV": 1.03, "dimensions_of_bonding": 3, "is_polar": false, "nearest_neighbours_Å": {"Np–Br": 2.77, "Ga–Br": 3.03, "Cs–Br": 3.54}, "neighbours": {"Cs": "6 Br at 3.54 Å [CsBr₆ octahedron, angles 83 to 93°]", "Ga": "6 Br at 3.03 Å [GaBr₆ octahedron, angles 75 to 98°]", "Np": "6 Br at 2.77 Å [NpBr₆ octahedron, angles 84 to 97°]", "Br": "1 Np at 2.77 Å, 1 Ga at 3.03 Å and 1 Cs at 3.54 Å"}, "lowest_mixture_of_other_formulas": [{"formula": "CsGaBr3", "space_group": "P2_1/c", "share_of_atoms": 0.556, "formation_energy_eV_per_atom": -1.422, "structure_is_by_analogy": true}, {"formula": "NpBr3", "space_group": "P6_3/m", "share_of_atoms": 0.444, "formation_energy_eV_per_atom": -1.952, "structure_is_from": "the Materials Project"}], "energy_above_that_mixture_meV_per_atom": 174}, "notes_on_the_results": {"notes": ["Another state ties with parallel spins, which are shown by convention.", "Through its 6 Br, Ga shares edges with 3 Np. Through its 6 Br, Np shares edges with 3 Ga. That count leaves out Cs.", "The formation energy is relative to bcc Cs, α-Ga, α-Np and solid Br₂.", "The magnetic order is undecided, since the lowest states are too close to rank with confidence. The spins lie 7.1 Å or more apart and hardly couple, so they would be paramagnetic at all but the lowest temperatures.", "The gap depends on the order: in r²SCAN+rVV10 and on the same k-points, another state, with opposed spins and no net moment, has a gap that is 0.10 eV wider.", "The band gap is direct, at A. Both edges of the gap belong to the majority spin. r²SCAN puts the filled 5f levels of neptunium too high and the empty ones too low, so the real gap may be much wider than r²SCAN's, as it was by 1.5 to 2 eV in our tests of three dioxides."]}, "run_times": {"relaxation_and_ground_state": ["The learned potential PET-OMat, first guess at the structure, which DFT may not use (9 atoms): 8 s on 4 vCPUs (Intel Xeon).", "r²SCAN+rVV10 single point, 5 runs (spin-polarised): from 47 s (9 atoms, 24 k-points, light settings) to 1.8 min (9 atoms, 3×3×3 k-mesh) on 4 vCPUs (Intel Xeon), summing to 5.7 min.", "r²SCAN+rVV10 single point, 5 runs (18 atoms, spin-polarised, light settings): from 16 s to 58 s (both of those: 32 k-points) on 16 vCPUs (Intel Xeon), summing to 2.8 min.", "r²SCAN+rVV10 relaxation, 6 runs (spin-polarised): from 41 s (9 atoms, 36 k-points, 2 steps) to 5.2 min (18 atoms, 18 k-points, 12 steps) on 16 vCPUs (Intel Xeon), summing to 15 min.", "r²SCAN+rVV10 single point with band energies, 2 runs (9 atoms, 150 k-points, spin-polarised): 36 s (bands at 3 k-points) and 47 s (bands at 39 k-points) on 16 vCPUs (Intel Xeon).", "r²SCAN+rVV10 single point with band energies (9 atoms, 3×3×3 k-mesh, bands at 14 k-points, spin-polarised): 2.3 min on 4 vCPUs (Intel Xeon).", "r²SCAN+rVV10+SOC single point with band energies (9 atoms, 3×3×3 k-mesh, bands at 14 k-points): 3.5 min on 16 vCPUs (Intel Xeon).", "Together these used 6.7 vCPU-hours."]}}